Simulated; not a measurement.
{"formula": "Mn10Ge3Si3", "space_group": "P-62m", "property": "plasma frequency and Fermi velocity", "method": {"name": "r²SCAN", "program": "The DFT code and BoltzTraP2 26.3.1", "known_error": "In our tests on 28 metals, its plasma frequencies missed the measured ones by 13% in the median and were mostly too high, most of all in the magnets Fe and FeSn, at 1.7 and 2.6 times the measured."}, "notes": ["BoltzTraP2 interpolated the bands from 112 irreducible k-points. The sums over the Fermi surface are at 300 K, without spin–orbit coupling. The plasma frequency is Drude's, unscreened. All electrons are taken to have one mean free path λ, which isn't calculated. Correlations that make electrons heavier are left out.", "These are the figures of the magnetic order that is given, and can change much with that order.", "The remaining notes are on the crystal's structure and ground state.", "r²SCAN can give a metal moments that are too large, or that the real one lacks, and can choose the wrong order.", "r²SCAN's large moments on Mn made several metals' volumes over 5% too large in our tests."], "structure": {"cell": {"a": 7.067, "c": 4.914}, "sites": [["Mn", "3f", 0.2417, 0, 0], ["Mn", "3g", 0.7566, 0, 0.5], ["Mn", "4h", "1/3", "2/3", 0.2547], ["Ge", "3f", 0.6009, 0, 0], ["Si", "3g", 0.3961, 0, 0.5]], "relaxed_in": "r²SCAN", "starting_structure": "a calculated one from the Materials Project"}, "values": {"plasma_frequency_eV": 3.07, "rms_fermi_velocity_1e5_m_per_s": 3.55, "resistivity_times_mean_free_path_1e-16_ohm_m2": 21.6, "lowest_plasma_frequency_eV": 2.72, "highest_plasma_frequency_eV": 3.68, "resistivity_times_mean_free_path_along_best_axis_1e-16_ohm_m2": 15.3, "resistivity_times_mean_free_path_along_worst_axis_1e-16_ohm_m2": 27.2, "spin_polarisation_of_current_percent": 63}, "ground_state": {"method": "r²SCAN", "program": "dft", "energy_above_hull_meV_per_atom": 13, "magnetic_order": "ferromagnetic"}, "notes_on_the_results": {"notes": ["The plasma frequency is 2.72 eV in the ab plane and 3.68 along c, with a root mean square of 3.07.", "The resistivity times λ is 27.2 × 10⁻¹⁶ Ω m² in the ab plane and 15.3 along c, with a harmonic mean of 21.6.", "The mean plasma frequency is 2.78 eV for the majority spin and 1.32 eV for the minority spin, which add in squares. In these sums the two spins have 0.16 and 0.22 states per eV and atom, with root-mean-square velocities of 4.98 and 1.99 × 10⁵ m/s. With one relaxation time, the current's spin polarisation is 63%, in favour of the majority spin."]}, "run_times": {"this_property": ["r²SCAN single point with band energies, 3 runs (16 atoms, 490 k-points, spin-polarised): from 35 s (bands at 48 k-points) to 79 s (bands at 320 k-points) on 16 vCPUs (AMD EPYC), summing to 3.1 min.", "BoltzTraP2, band interpolation and Boltzmann transport, 2 runs (16 atoms, 13 bands): 6 s (112 irreducible k-points) and 7 s (48 irreducible k-points) on 4 vCPUs (AMD EPYC).", "Together these used 50 vCPU-minutes."]}}